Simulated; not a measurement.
{"formula": "Ta4VW3", "space_group": "Pmmm", "property": "Bader charges", "method": {"name": "r²SCAN, with Bader's analysis of the density", "program": "our DFT code", "known_error": "In our tests on over 100 crystals, our DFT code's and VASP's mean charges of an element differed by 0.01 e in the median, and by about 0.3 e at most, in perchlorates, where our DFT code's match a calculation with all the electrons."}, "notes": ["Sites are numbered by element in the order of the structure's list, and are given only where an element's atoms differ by 0.05 e or more.", "A Bader charge is not an oxidation state: in a salt it's usually smaller, and in an alloy it also counts how the atoms share the space.", "Our own script averages the atoms' charges, and gives any maximum of the density on a bond between two like atoms of a non-metal or metalloid to those atoms.", "Electrons between the atoms, as in an electride, count as an atom's unless the density has a maximum there.", "The values leave out spin–orbit coupling.", "The remaining notes are on the crystal's structure and ground state.", "A non-collinear magnetic order, of which none was calculated, may be lower.", "r²SCAN can give a metal moments that are too large, or that the real one lacks, and can choose the wrong order."], "values": {"mean_charges_e": {"Ta": 0.52, "V": 0.44, "W": -0.84}, "charges_of_unlike_sites_e": {"Ta1": 0.3, "Ta2": 0.71, "Ta3": 0.53, "W1": -0.73, "W2": -0.89}, "mean_basin_volumes_Å3": {"Ta": 15.7, "V": 12.5, "W": 19.4}}, "structure": {"cell": {"a": 3.222, "b": 4.546, "c": 9.112}, "sites": [["Ta", "1a", 0, 0, 0], ["Ta", "1c", 0, 0, 0.5], ["Ta", "2r", 0, 0.5, 0.2504], ["V", "1f", 0.5, 0.5, 0], ["W", "1h", 0.5, 0.5, 0.5], ["W", "2s", 0.5, 0, 0.2461]], "relaxed_in": "r²SCAN", "starting_structure": "a calculated one from the Alexandria database"}, "ground_state": {"method": "r²SCAN", "program": "our DFT code", "energy_above_hull_meV_per_atom": 33, "magnetic_order": "antiferromagnetic"}, "run_times": {"this_property": ["Our DFT code, r²SCAN single point with Bader charges (16 atoms, 384 k-points, spin-polarised): 1.7 min on 16 vCPUs (AMD EPYC)."]}}